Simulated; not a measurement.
{"formula": "KBeScS3", "space_group": "Cmcm", "property": "effective masses", "method": {"name": "r²SCAN without spin–orbit coupling or phonons, as the bare bands' conductivity masses, averaged over each edge's carriers at 300 K", "program": "The DFT code and BoltzTraP2 26.3.1", "known_error": "In our tests against HSE06 with spin–orbit coupling, r²SCAN's mean masses were 8% off for the electrons of 12 semiconductors and 13% off for the holes of nine, which were mostly too light."}, "notes": ["A carrier's mass is the harmonic mean over directions.", "The distance to the next band is the least at one k-point, among the states within 0.1 eV of the edge.", "Coordinates of k are in the reciprocal axes of the conventional cell.", "The remaining notes are on the crystal's structure and ground state.", "The gap in r²SCAN is typically 20 to 30% too narrow, by our tests."], "values": {"electron_mass_mₑ": 0.85, "electron_masses_by_direction_mₑ": {"along a": 0.4, "along c": 1.5, "along b": 2.6}, "electron_density_of_states_mass_mₑ": 1.1, "effective_density_of_conduction_states_at_300_K_per_cm3": 3.1e+19, "conduction_bottom_at": "zone-boundary point k = (0, 1, 0)", "distance_to_the_next_conduction_band_eV": 0.19, "hole_mass_mₑ": 0.71, "hole_masses_by_direction_mₑ": {"along a": 0.27, "along c": 2.4, "along b": 6.7}, "hole_density_of_states_mass_mₑ": 1.4, "effective_density_of_valence_states_at_300_K_per_cm3": 4.2e+19, "valence_top_at": "Γ", "distance_to_the_next_valence_band_eV": 0.09}, "structure": {"cell": {"a": 3.691, "b": 14.04, "c": 9.877}, "sites": [["K", "4c", 0, 0.2588, 0.25], ["Be", "4c", 0, 0.5376, 0.25], ["Sc", "4a", 0, 0, 0], ["S", "4c", 0, 0.9464, 0.25], ["S", "8f", 0, 0.3834, 0.5715]], "relaxed_in": "r²SCAN", "starting_structure": "a calculated one from the Open Quantum Materials Database"}, "ground_state": {"method": "r²SCAN", "program": "dft", "energy_above_hull_meV_per_atom": 11, "magnetic_order": "none"}, "run_times": {"this_property": ["r²SCAN single point with band energies (12 atoms, 48 k-points, bands at 54 k-points): 20 s on 4 vCPUs (Intel Xeon).", "r²SCAN single point with band energies, 5 runs (12 atoms, 48 k-points): from 8 s (bands at 235 k-points) to 23 s (bands at 320 k-points) on 16 vCPUs (Intel Xeon), summing to 60 s.", "BoltzTraP2, band interpolation and Boltzmann transport (12 atoms, 6 bands, 753 irreducible k-points): 28 s on 4 vCPUs (AMD EPYC).", "Together these used 19 vCPU-minutes."]}}